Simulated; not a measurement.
{"formula": "Sr3LaNb3O12", "space_group": "R3", "property": "spin–orbit splittings at the band edges", "method": {"name": "r²SCAN with spin–orbit coupling", "program": "dft", "known_error": "In our tests on 11 semiconductors with no atom heavier than tellurium, r²SCAN's split-off energies were typically 5% under the measured ones (in Carrier and Wei, arXiv:cond-mat/0403409), while its gaps are usually too narrow, and its spin splittings have had only one test against measurement (Sakano et al., arXiv:1205.3005)."}, "notes": ["The bands, and so the gap, were made self-consistent with spin–orbit coupling, with no atom moved.", "Coordinates of k are in the reciprocal axes of the conventional cell.", "The remaining notes are on the crystal's structure and ground state.", "In a wide-gap oxide of Ti, V, Nb, Ta, Mo or W, the gap in r²SCAN is typically 0 to 15% below the measured edge of absorption, by our tests."], "values": {"r²SCAN_gap_without_the_coupling_eV": 3.72, "r²SCAN_gap_with_the_coupling_eV": 3.71, "valence_top_at": "zone-boundary point k = (0.5, 0, 0.5)", "conduction_bottom_at": "Γ", "valence_spin_splitting_meV": 0, "valence_spin_splitting_coefficient_α_eV_Å": "under 0.05", "conduction_spin_splitting_meV": 0, "conduction_spin_splitting_coefficient_α_eV_Å": 0.1}, "structure": {"cell": {"a": 5.673, "c": 27.304}, "sites": [["Sr", "3a", 0, 0, 0], ["Sr", "3a", 0, 0, 0.145], ["Sr", "3a", 0, 0, 0.4266], ["La", "3a", 0, 0, 0.5721], ["Nb", "3a", 0, 0, 0.287], ["Nb", "3a", 0, 0, 0.7101], ["Nb", "3a", 0, 0, 0.8619], ["O", "9b", 0.0002, 0.4361, 0.5783], ["O", "9b", 0.0019, 0.4358, 0.4064], ["O", "9b", 0.0042, 0.5666, 0.1663], ["O", "9b", 0.1161, 0.7796, 0.3236]], "relaxed_in": "r²SCAN", "starting_structure": "a calculated one from the Materials Project"}, "ground_state": {"method": "r²SCAN", "program": "dft", "energy_above_hull_meV_per_atom": 5, "magnetic_order": "none"}, "notes_on_the_results": {"notes": ["Without the coupling, the conduction edge at Γ has three levels within 149 meV. With it, the second pair of levels there lies 142 meV higher than the first, and the third 196 meV higher. The closest fit to one threefold level has a split-off energy of 96 meV. That doesn't count as a value, since they may be unrelated f levels of La.", "Without the coupling, the valence edge isn't a threefold level that lies clear of the other bands, so it gets no split-off energy.", "Spins at the valence edge: the band's two branches lie within 1 meV of each other. Near the zone-boundary point k = (0.5, 0, 0.5) they have no splitting that is linear in k, or one with a coefficient under 0.05 eV Å. The fit gives about 0.010, which is too small to be resolved here.", "Spins at the conduction edge: the band's two branches lie within 1 meV of each other. Near Γ they part by 2αk, with a linear coefficient α of 0.10 eV Å across [0 0 1] and next to nothing along it. The spins point towards the point or away from it, in a radial pattern. Their component along any one axis makes up at most 50% of their squared length, with each direction of k weighted by its splitting squared. Rashba's pattern makes up 5% of the spins' squared length, with the same weights."]}, "run_times": {"this_property": ["r²SCAN+SOC single point with band energies (19 atoms, 32 k-points, with a search for the band edges over many further k-points): 45 s on 16 vCPUs (AMD EPYC)."]}}